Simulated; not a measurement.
{"series": "Loss of X from LaX2 as a radical, in the gas", "what_changes": "the ligand X", "about": "These values are gathered from the members' own records, and the series may have further members that aren't given here. A pair of members is compared in the methods that have both. The methods disagree on it if two put it in opposite orders, each by more than any stated margin, and it's otherwise too close to tell if one is within that margin. Signs are counted likewise. A percentage is null where the mean size is within the margin. Agreement between methods doesn't show that they're right.", "quantities": [{"quantity": "the reaction's enthalpy at 298 K, in kJ/mol", "methods_and_checks": ["Single points, in Gaussian bases, on PBE0-D3(BJ) structures, with shared vibrational and spin–orbit terms. CCSD(T) is in a triple-zeta basis, with MP2's correction to quadruple zeta. A member may never have been made. The check that follows covers only the members that are marked as within it. On 30 measured transition metals' bond enthalpies (nearly all to F, Cl or methyl, and none of them to Zr or Hf), ωB97M-V is off by a mean of 18 kJ/mol (4.8%), and passes the marks that were set beforehand."], "members": [{"member": "LaF2 (X = F)", "note": "In ωB97M-V, LaF is a mixture of spins (⟨S²⟩ is 0.20, against 0.00 for a pure singlet), and its energy isn't corrected for that.", "ωB97M-V": 644.7, "PBE0-D3(BJ)": 641.0, "r²SCAN-D4": 650.3, "ωB97M(2)": 640.4, "CCSD(T)": 622.4}, {"member": "LaCl2 (X = Cl)", "note": "In ωB97M-V, LaCl is a mixture of spins (⟨S²⟩ is 0.36, against 0.00 for a pure singlet), and its energy isn't corrected for that. The methods disagree on the spin of LaCl: the triplet is lower in PBE0-D3(BJ) and r²SCAN-D4. Every value is for the singlet.", "ωB97M-V": 506.5, "PBE0-D3(BJ)": 508.0, "r²SCAN-D4": 511.2, "ωB97M(2)": 502.0, "CCSD(T)": 483.5}, {"member": "LaBr2 (X = Br)", "note": "In ωB97M-V, LaBr is a mixture of spins (⟨S²⟩ is 0.40, against 0.00 for a pure singlet), and its energy isn't corrected for that. The methods disagree on the spin of LaBr: the triplet is lower in PBE0-D3(BJ) and r²SCAN-D4. Every value is for the singlet.", "ωB97M-V": 435.0, "PBE0-D3(BJ)": 445.7, "r²SCAN-D4": 449.4, "ωB97M(2)": 442.4, "CCSD(T)": 427.5}, {"member": "LaI2 (X = I)", "note": "In ωB97M-V, LaI is a mixture of spins (⟨S²⟩ is 0.46, against 0.00 for a pure singlet), and its energy isn't corrected for that. The methods disagree on the spin of LaI: the triplet is lower in PBE0-D3(BJ) and r²SCAN-D4. Every value is for the singlet.", "ωB97M-V": 357.2, "PBE0-D3(BJ)": 370.1, "r²SCAN-D4": 369.1, "ωB97M(2)": 367.9, "CCSD(T)": 355.1}], "agreement": {"margin": 4.0, "all methods": {"on_each_member's_sign": {"agree": 4, "disagree": 0}, "on_each_pair's_order": {"agree": 6, "disagree": 0}}, "PBE0-D3(BJ) against ωB97M-V": {"on_each_member's_sign": {"agree": 4, "disagree": 0}, "on_each_pair's_order": {"agree": 6, "disagree": 0}, "mean_difference": 5.35, "mean_absolute_difference_as_percent_of_the_mean_size": 1.5, "mean_absolute_difference_in_changes_between_members_as_percent_of_their_mean_size": 6.3}, "r²SCAN-D4 against ωB97M-V": {"on_each_member's_sign": {"agree": 4, "disagree": 0}, "on_each_pair's_order": {"agree": 6, "disagree": 0}, "mean_difference": 9.15, "mean_absolute_difference_as_percent_of_the_mean_size": 1.9, "mean_absolute_difference_in_changes_between_members_as_percent_of_their_mean_size": 3.8}, "ωB97M(2) against ωB97M-V": {"on_each_member's_sign": {"agree": 4, "disagree": 0}, "on_each_pair's_order": {"agree": 6, "disagree": 0}, "mean_difference": 2.32, "mean_absolute_difference_as_percent_of_the_mean_size": 1.4, "mean_absolute_difference_in_changes_between_members_as_percent_of_their_mean_size": 6.1}, "CCSD(T) against ωB97M-V": {"on_each_member's_sign": {"agree": 4, "disagree": 0}, "on_each_pair's_order": {"agree": 6, "disagree": 0}, "mean_difference": -13.7, "mean_absolute_difference_as_percent_of_the_mean_size": 2.8, "mean_absolute_difference_in_changes_between_members_as_percent_of_their_mean_size": 8.3}}}, {"quantity": "the length of the bond that breaks, in Å", "methods_and_checks": ["Relaxed in PBE0-D3(BJ), in the DFT code. On 33 measured gas-phase bond lengths, PBE0-D3(BJ) is off by a mean of 0.009 Å (0.5%), and passes the marks that were set beforehand."], "members": [{"member": "LaF2 (X = F)", "PBE0-D3(BJ)": 2.058}, {"member": "LaCl2 (X = Cl)", "PBE0-D3(BJ)": 2.543}, {"member": "LaBr2 (X = Br)", "PBE0-D3(BJ)": 2.7}, {"member": "LaI2 (X = I)", "PBE0-D3(BJ)": 2.929}]}]}